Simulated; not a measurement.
{"formula": "CaBi2MnO6", "space_group": "R3", "property": "magnetic ordering temperature, exchange couplings and magnons", "method": {"name": "r²SCAN+U (U = 1.7 eV on Mn) fit to collinear orders' energies, with a classical Monte Carlo", "program": "The DFT code and UppASD 6.0.2", "known_error": "On oxides and fluorides with a U it was mostly too low, and came within a quarter of the measured ordering temperature for 7 of 9 in our first test but only 1 of 11 in a second, where it gave 0.1 to 2 times the measured one, and it was far too high for a ferromagnetic iodide."}, "notes": ["The couplings are from the energies of collinear orders, with the relaxed crystal held. 12 runs were made, in cells of up to 40 atoms. The k-meshes have 16 to 36 points.", "The magnons are from linear spin-wave theory without anisotropy.", "The Curie–Weiss temperature is much rougher than an ordering temperature, and can have the wrong sign where couplings compete.", "A coupling's neighbours are the number of such pairs that an atom of its first site has, on average.", "With the same couplings, quantum spins S would have mean-field and Curie–Weiss temperatures (S + 1)/S times as large as these classical ones.", "With a U the couplings and magnons may still be too strong. Classical spins order too low, which can hide that in the temperature.", "The values leave out spin–orbit coupling.", "The remaining notes are on the crystal's structure and ground state.", "In our tests on oxides, the gap in r²SCAN with a U missed measured ones by 0.5 eV on average, and was about as often too wide as too narrow.", "With spin–orbit coupling a gap in r²SCAN+U is usually too narrow, so it needn't be nearer the real one than the gap without.", "r²SCAN+U can choose the wrong magnetic order, or give one to a crystal that really has none."], "caution": "Some of these results are doubtful; see the notes after them.", "values": {"neel_temperature_K": 3.3, "mean_field_temperature_K": 6.1, "curie_weiss_temperature_K": -11, "model_keeps_the_order": true, "magnon_bandwidth_meV": 1.7, "fastest_magnon_speed_km_per_s": 1.1, "slowest_magnon_speed_km_per_s": 0.41, "mean_spins_with_what_they_induce_μB": {"Mn": 3.0}, "chief_couplings": [{"pair": "Mn–Mn", "distance_Å": 5.72, "neighbours": 6, "spins": "67% opposed", "J_meV": -0.32}, {"pair": "Mn–Mn", "distance_Å": 5.78, "neighbours": 6, "spins": "67% opposed", "J_meV": -0.25}, {"pair": "Mn–Mn", "distance_Å": 8.13, "neighbours": 6, "spins": "parallel", "J_meV": 0.07}]}, "structure": {"cell": {"a": 5.716, "c": 14.227}, "sites": [["Ca", "3a", 0, 0, 0], ["Bi", "3a", 0, 0, 0.2208], ["Bi", "3a", 0, 0, 0.7238], ["Mn", "3a", 0, 0, 0.5131], ["O", "9b", 0.0482, 0.77, 0.5992], ["O", "9b", 0.0914, 0.3421, 0.1113]], "relaxed_in": "r²SCAN+U (U = 1.7 eV on Mn)", "starting_structure": "a calculated one from the Alexandria database"}, "ground_state": {"method": "r²SCAN+U", "program": "dft", "energy_above_hull_meV_per_atom": 68, "magnetic_order": "antiferromagnetic"}, "notes_on_the_results": {"notes": ["They are fitted to E = −Σ J e·e over pairs of unit vectors, so a positive J favours parallel spins. There are 3 couplings, out to 8.1 Å, which take in those of longer bonds. The fit misses the energies by 0.02 meV per spin, where those energies span 2.3 meV per spin.", "All of one atom's couplings add up to: Mn +1.58 meV. In such a sum each counts as positive where it favours this order. In the model, parallel spins lie 2.3 meV per spin above this order, with the structure held.", "In the model this order is stable against every small turn, so no spiral, canting or other order lies lower.", "Couplings that oppose this order cancel 42% of those that favour it. The Monte Carlo's figure is sensitive to errors in that share."]}, "run_times": {"this_property": ["r²SCAN+U single point, 10 runs (spin-polarised): from 8 s (20 atoms, 36 k-points) to 49 s (40 atoms, 3×3×3 k-mesh) on 16 vCPUs (AMD EPYC), summing to 3.8 min.", "r²SCAN+U single point, 2 runs (20 atoms, 32 k-points, spin-polarised): 15 to 17 s each on 4 vCPUs (AMD EPYC).", "UppASD, classical Heisenberg Monte Carlo temperature scan with the model's ground state and spin waves (2 spins and 18 couplings per cell, supercells of some thousands of spins): 23 s on 16 vCPUs (AMD EPYC).", "Together these used 69 vCPU-minutes."]}}